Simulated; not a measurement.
{"material": "amorphous Ge₃₀Se₆₁Te₉", "nominal_atomic_percent": {"Ge": 30.0, "Se": 61.0, "Te": 9.0}, "how_its_cells_were_made": "A learned potential (a NEP) cooled 6 melts of about 100 atoms (starting temperature 1200 K) at 0.7 K/ps, under 0.3 GPa, and another, PET-MAD, annealed them. VASP, in r²SCAN+rVV10 without spin, then relaxed each glass's atoms and volume at 0 K. The melts were cooled under a load, which was chosen to bring six trial glasses near their measured densities. So fast a quench leaves more disorder than a real glass has, and the composition may really crystallise or unmix.", "cell": "Number 2 of 6. One cell's values scatter about the glass's.", "atoms_in_the_cell": {"Ge": 30, "Se": 61, "Te": 9}, "structure": {"method": "A learned potential's quench, last relaxed in r²SCAN+rVV10 by our DFT code.", "cubic_cell_side_angstrom": 14.836, "positions_angstrom": {"Ge": [[13.33, 0.68, 10.27], [2.92, 1.0, 4.52], [12.42, 12.41, 3.71], [12.71, 8.17, 6.79], [12.18, 10.98, 9.08], [5.86, 11.49, 5.75], [8.08, 4.2, 7.23], [13.56, 2.79, 12.91], [11.74, 8.43, 14.62], [4.31, 14.35, 13.23], [11.36, 13.23, 9.53], [6.02, 9.08, 3.93], [3.45, 6.6, 3.44], [5.21, 4.21, 9.3], [6.48, 6.72, 1.29], [7.14, 14.45, 0.33], [9.04, 9.6, 10.89], [0.54, 13.45, 3.33], [4.66, 4.0, 5.7], [13.2, 5.71, 14.68], [3.31, 7.09, 9.88], [1.38, 0.39, 12.5], [13.93, 10.84, 1.31], [3.71, 4.86, 13.01], [9.71, 14.74, 2.86], [10.59, 5.99, 6.92], [0.59, 9.09, 8.85], [7.59, 12.15, 8.85], [3.72, 14.04, 6.9], [8.01, 8.9, 13.67]], "Se": [[10.32, 1.46, 4.5], [2.94, 9.3, 9.04], [11.42, 9.74, 10.97], [0.03, 7.29, 10.31], [12.35, 0.12, 8.18], [13.57, 13.26, 1.66], [7.5, 7.36, 3.33], [12.05, 3.61, 14.55], [6.38, 11.39, 3.43], [1.81, 11.42, 3.42], [12.47, 13.74, 11.59], [1.77, 0.43, 2.51], [1.67, 0.39, 6.45], [3.36, 3.22, 3.88], [7.39, 3.29, 9.29], [12.96, 10.42, 14.07], [10.38, 3.63, 7.0], [3.07, 1.52, 13.73], [12.15, 6.69, 8.56], [12.93, 10.09, 3.32], [3.5, 7.12, 12.23], [7.88, 10.95, 12.47], [14.51, 11.15, 9.61], [8.56, 7.48, 11.85], [7.46, 13.01, 6.65], [3.56, 11.74, 6.39], [0.67, 5.16, 14.73], [1.44, 5.77, 9.2], [3.73, 3.2, 7.73], [8.33, 6.57, 7.26], [1.44, 10.77, 1.19], [9.13, 13.29, 14.48], [5.14, 13.15, 0.28], [7.97, 5.23, 0.24], [5.97, 8.65, 14.79], [6.94, 3.42, 5.31], [4.25, 3.32, 11.23], [14.23, 0.68, 13.8], [5.01, 0.1, 5.11], [0.2, 8.62, 6.55], [5.42, 6.54, 8.94], [4.44, 5.51, 1.57], [9.58, 8.9, 0.6], [0.49, 4.37, 12.51], [8.21, 9.85, 8.71], [12.29, 6.94, 12.85], [11.56, 7.08, 5.02], [11.55, 10.25, 6.93], [13.89, 13.56, 5.2], [12.31, 2.72, 10.91], [3.83, 8.91, 3.06], [6.12, 9.2, 6.29], [4.29, 6.34, 5.64], [0.86, 0.99, 10.23], [4.6, 14.51, 9.07], [10.09, 12.5, 3.69], [7.34, 0.03, 2.69], [6.18, 0.1, 11.96], [12.6, 7.15, 1.61], [2.4, 13.09, 12.45], [9.07, 13.51, 10.14]], "Te": [[6.8, 1.87, 13.97], [0.84, 6.37, 3.35], [5.21, 12.21, 9.88], [0.34, 5.27, 5.76], [14.25, 2.66, 5.27], [7.52, 3.19, 1.75], [13.48, 2.89, 2.68], [10.65, 3.33, 2.83], [10.64, 0.31, 0.49]]}}, "density": {"method": "The volume that VASP's r²SCAN+rVV10 gave after the learned potential's quench.", "known_error": "It was about 4% under the measured density in 32 chalcogenide glasses and films.", "g_per_cm3": 4.14}, "thermal_conductivity": {"method": "Calculated by the harmonic theory of Allen and Feldman, in r²SCAN+rVV10 without spin, by our plane-wave PAW DFT code. That relaxed the cell's atoms again at its volume, to 0.003 eV/Å, and found its force constants by perturbation theory, at 300 eV and Γ. They were interpolated to 4×4×4 wavevectors, with the long-ranged forces of the Born charges. A mode's diffusivity sums its couplings to the others by the heat flux, and we gave that sum's delta function a Gaussian's standard deviation of 0.39 meV, which is four spacings of the lower half of the modes. The modes have Bose–Einstein statistics, and the structure is frozen at every temperature. Anharmonicity, the long free paths of sound waves, any electrons' heat and a film's interfaces are left out.", "known_error": "It usually reads low, and it failed its check on changes. For about 35 chalcogenide glasses and films at room temperature, it gave a median of about 0.75 of the measured value, and 0.6 to 1.15 for eight in ten. Most bulk selenides read about 0.7, as did Ge₂Sb₂Te₅, the best-measured film, while one laboratory's films and two Te-rich glasses mostly read high. It followed the changes among bulk Ge–Ga–Se glasses, but among like tellurides it did worse than assuming none. Other temperatures are unchecked, and many such glasses soften or crystallise below 600 K.", "at_300_k_w_per_m_k": 0.14, "along_x_y_and_z_at_300_k_w_per_m_k": [0.166, 0.134, 0.121], "by_temperature_w_per_m_k": {"100 K": 0.124, "150 K": 0.133, "200 K": 0.137, "250 K": 0.139, "300 K": 0.14, "400 K": 0.141, "500 K": 0.142, "600 K": 0.142}}, "dielectric_response": {"method": "Perturbation theory in r²SCAN+rVV10 by our DFT code, on one shifted k-point, with the ions' part from the harmonic modes at Γ. One soft mode can dominate that part in a cell.", "known_error": "These weren't checked against measurements, and defect levels in a quenched cell's gap can inflate them. In 99 chalcogenide cells the electronic constant was a median 6% above that of a method in VASP, and the static one 9%.", "electronic_dielectric_constant": 6.4, "static_dielectric_constant": 9.36, "mean_born_charges_e": {"Ge": 2.3, "Se": -1.14, "Te": 0.06}}, "run_times": ["r²SCAN+rVV10 relaxation, perturbation theory with a field and Allen–Feldman sums in our DFT code (100 atoms): 1,398 s on 16 vCPUs (AMD EPYC)."]}